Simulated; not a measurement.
{"formula": "Sr7Mn4O13", "space_group": "P2_1/c", "property": "relaxed structure and formation energy", "method": {"name": "r²SCAN+U (U = 1.7 eV on Mn)", "program": "dft", "known_error": "On oxides and halides with a U in our tests, it missed measured formation enthalpies by 0.03 eV per atom and volumes by 1% on average. Its competing phases and elements may have used any of our builds. Put on one zero, their energies agreed within 0.13 meV per atom in nine of ten, but about one magnetic run in fifty ended in another state."}, "notes": ["A learned potential took the relaxation's first steps, and DFT finished it. No distortion of lower symmetry was looked for, except any that an order of spins or orbitals brings, so the crystal may be unstable against one.", "The hull is built from a list of measured and predicted phases of these elements, in the same method. Most of those were relaxed by a learned potential and then loosely by DFT, which in a few left the potential's cell as it was.", "The energies of the metals with a U, and of O₂, F₂ and Cl₂, each have a shift that is fitted to measured formation enthalpies.", "A label such as Sr1 counts that element's sites, in the structure's order.", "The formation energy is relative to fcc Sr (ferromagnetic in r²SCAN, unlike the real metal; the moments lower that metal by about 8 meV per Sr atom), Mn's fitted energy and O₂'s fitted energy.", "Our list of phases has no other structure of this formula, so none was compared.", "In our tests on oxides, the gap in r²SCAN with a U missed measured ones by 0.5 eV on average, and was about as often too wide as too narrow.", "r²SCAN+U can choose the wrong magnetic order, or give one to a crystal that really has none."], "caution": "Some of these results are doubtful; see the notes after them.", "structure": {"cell": {"a": 6.864, "b": 9.801, "c": 10.085, "beta": 94.28}, "sites": [["Sr", "2a", 0, 0, 0], ["Sr", "4e", 0.1634, 0.1407, 0.3017], ["Sr", "4e", 0.336, 0.011, 0.6616], ["Sr", "4e", 0.4938, 0.1782, 0.0372], ["Mn", "4e", 0.0747, 0.6649, 0.9236], ["Mn", "4e", 0.2688, 0.6768, 0.7203], ["O", "2c", 0, 0, 0.5], ["O", "4e", 0.0046, 0.6064, 0.7275], ["O", "4e", 0.1608, 0.2461, 0.544], ["O", "4e", 0.1727, 0.6733, 0.3331], ["O", "4e", 0.3386, 0.5904, 0.9157], ["O", "4e", 0.3453, 0.5281, 0.6222], ["O", "4e", 0.4974, 0.2284, 0.2993]], "relaxed_in": "r²SCAN+U (U = 1.7 eV on Mn)", "before_relaxation": {"source": "a calculated one from the Materials Project", "space_group": "P2_1/c", "cell": {"a": 6.941, "b": 9.984, "c": 10.295, "beta": 94.56}, "sites": [["Sr", "2a", 0, 0, 0], ["Sr", "4e", 0.1632, 0.1408, 0.3027], ["Sr", "4e", 0.3378, 0.0087, 0.6575], ["Sr", "4e", 0.4929, 0.1774, 0.0386], ["Mn", "4e", 0.0733, 0.6647, 0.9213], ["Mn", "4e", 0.2728, 0.6756, 0.719], ["O", "2c", 0, 0, 0.5], ["O", "4e", 0.0073, 0.6034, 0.7247], ["O", "4e", 0.1607, 0.2472, 0.5431], ["O", "4e", 0.1735, 0.6754, 0.3298], ["O", "4e", 0.3404, 0.5904, 0.9171], ["O", "4e", 0.3481, 0.5285, 0.6187], ["O", "4e", 0.496, 0.226, 0.3024]]}}, "values": {"formation_energy_eV_per_atom": -2.714, "energy_above_hull_meV_per_atom": 25, "band_gap_eV": 2.45, "gap_is_direct": true, "least_direct_gap_eV": 2.45, "density_g_per_cm3": 5.11, "volume_Å3_per_atom": 14.1, "magnetic_order": "antiferromagnetic", "kind_of_order_is_decided_in_this_method": true, "net_moment_μB_per_formula_unit": 0.0, "dimensions_of_bonding": 3, "is_polar": false, "nearest_neighbours_Å": {"Mn–O": 1.85, "Sr–O": 2.41}, "neighbours": {"Sr1": "8 O at 2.52 to 2.75 Å [SrO₈ cube]", "Sr2": "9 O at 2.45 to 2.83 Å", "Sr3": "9 O at 2.54 to 3.07 Å", "Sr4": "7 O at 2.41 to 2.69 Å", "Mn1 and Mn2": "5 O at 1.85 to 2.17 Å [MnO₅ square pyramid]", "O1": "2 Mn at 1.88 Å (180° apart) and 4 Sr (2 at 2.72 and 2 at 2.74 Å)", "O2, O4 and O5": "2 Mn at 1.95 to 2.17 Å (75 to 79° apart) and 4 Sr at 2.52 to 2.83 Å", "O3 and O6": "1 Mn at 1.85 to 1.86 Å and 5 Sr at 2.41 to 2.98 Å", "O7": "1 Mn at 1.88 Å and 5 Sr (4 at 2.45 to 2.69 and 1 at 3.07 Å)"}, "shortest_distances_of_other_pairs_Å": {"Mn–Mn": 2.53, "Sr–Mn": 3.17, "Sr–Sr": 3.45}, "lowest_mixture_of_other_formulas": [{"formula": "Sr4Mn2O7", "space_group": "P2_1/c", "share_of_atoms": 0.812, "formation_energy_eV_per_atom": -2.769, "structure_is_by_analogy": true}, {"formula": "Sr2Mn2O5", "space_group": "Pbam", "share_of_atoms": 0.188, "formation_energy_eV_per_atom": -2.611, "structure_is_from": "the Materials Project"}], "energy_above_that_mixture_meV_per_atom": 25}, "notes_on_the_results": {"notes": ["Through its 7 to 9 O, each Sr shares faces with 2 to 6 Sr and 0 to 3 Mn, edges with 2 to 8 Sr and 2 to 4 Mn, and corners with 4 to 8 Sr and 1 to 4 Mn. Through its 5 O, Mn1 shares faces with 3 Sr and 1 Mn, edges with 4 Sr, and corners with 4 Sr and 1 Mn (Mn–O–Mn 180°). Through its 5 O, Mn2 shares faces with 3 Sr and 1 Mn, edges with 4 Sr, and corners with 5 Sr.", "The relaxed crystal is itself among the listed phases, one from the Materials Project, and the Materials Project or the COD lists a sample in its space group.", "Occupations of the d shells' natural orbitals, out of 1 for each spin, with U = 1.7 eV on Mn: Mn1, majority 1.00, 0.99 × 2, 0.93, 0.46 and minority 0.28, 0.18, 0.12, 0.11, 0.09; Mn2, majority 1.00, 0.99 × 2, 0.94, 0.48 and minority 0.29, 0.16, 0.12, 0.11, 0.09.", "The electrons with a U may settle in several states, and this is the lowest that a search found in this cell.", "The band gap is direct, at the zone-boundary point k = (0.5, 0.5, 0). The conduction bands are as low at the zone-boundary point k = (0.5, 0, 0), to within 0.01 eV. Here k is in the reciprocal axes of the conventional cell."]}, "run_times": {"relaxation_and_ground_state": ["The learned potential PET-OMat, first guess at the structure, which DFT may not use (48 atoms): 9 s on 4 vCPUs (AMD EPYC).", "r²SCAN+U single point, 60 runs (spin-polarised): from 18 s (48 atoms, 16 k-points, light settings) to 2.2 min (48 atoms, 60 k-points) on 16 vCPUs, summing to 34 min.", "r²SCAN+U search for the lowest filling of the orbitals, 2 runs (48 atoms, 4 k-points, spin-polarised, light settings): 57 s to 2.4 min each on 4 vCPUs (AMD EPYC).", "r²SCAN+U relaxation, 3 runs (48 atoms, 16 k-points, spin-polarised, 5 steps): 36 to 48 s each on 16 vCPUs (AMD EPYC), summing to 2.2 min.", "r²SCAN+U single point with band energies, 2 runs (48 atoms, 60 k-points, spin-polarised): 2.3 min (bands at 19 k-points) and 2.8 min (bands at 48 k-points) on 16 vCPUs (AMD EPYC).", "Together these used 11 vCPU-hours."]}}